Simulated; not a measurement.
{"formula": "Sc2AlN", "space_group": "C2/c", "property": "orbital make-up of the electronic states", "method": {"name": "r²SCAN, with Löwdin's projections of the states", "program": "our DFT code", "known_error": "In our tests on 61 crystals, our DFT code and VASP agreed within 0.05 eV on a centre and 1 point on a share nine times in ten, but another choice of orbitals often changes a share by 10 to 60% of itself, and typically moves a centre by 0.1 eV, or by 0.3 for an early metal's d and 0.7 for a metal's p."}, "notes": ["Our DFT code projects the states on free atoms' orbitals, made orthogonal by Löwdin's method, and our own script averages over energy, so counts and shares are approximate.", "A shell's centre is the mean energy of the middle 80% of its filled states, over all its element's atoms, and its marks are the means around their 10% and 90% points. Its count includes its share of the bonds, so a formally empty shell has one too.", "What a shell has below the lowest energy that is counted, as in the 2s bands of N, O and F, is left out, so its count can be short.", "Energies are from the Fermi level, and states are counted down to −12 eV. A shell may have gaps between its marks, so its centre is a mean and needn't be a level. Weight in a distant band can pull a mark far out, and the centre too.", "Densities of states are of both spins, and are converged to about 5%, except beside narrow peaks and in dips. Those at the Fermi level are averaged over about 0.1 eV, so beside a steep edge they take in its tail.", "The rest of the states lies in shells that aren't named, such as most elements' outer s, or in no orbital, as between the atoms. Most metals' empty p shells aren't projected on, so their neighbours' counts and shares take in part of that weight.", "The d shell of Sc is wide enough to take in part of the neighbours' states, so its weight in the filled states and at the Fermi level can be too high."], "structure": {"cell": {"a": 9.639, "b": 5.562, "c": 14.801, "beta": 102.63}, "sites": [["Sc", "8f", 0.0511, 0.0827, 0.9067], ["Sc", "8f", 0.1105, 0.4149, 0.0813], ["Sc", "8f", 0.2236, 0.4176, 0.4187], ["Al", "4e", 0, 0.49, 0.25], ["Al", "8f", 0.2131, 0.1296, 0.2499], ["N", "4c", 0.25, 0.25, 0], ["N", "8f", 0.0814, 0.2441, 0.5001]], "relaxed_in": "r²SCAN", "starting_structure": "a calculated one from the Open Quantum Materials Database"}, "values": {"filled_shells": {"Sc 3d": {"electrons_per_atom": 1.7, "centre_eV": -2.36, "lower_mark_eV": -4.9, "upper_mark_eV": -0.3}, "Al 3p": {"electrons_per_atom": 2.5, "centre_eV": -2.28, "lower_mark_eV": -5.9, "upper_mark_eV": -0.6}, "N 2p": {"electrons_per_atom": 4.2, "centre_eV": -4.07, "lower_mark_eV": -5.1, "upper_mark_eV": -3.3}}, "states_at_the_fermi_level_per_eV_per_atom": 0.33, "mean_states_per_eV_per_atom_in_ranges_from_the_fermi_level": {"−1.5 to 0 eV": 0.47, "−0.3 to 0 eV": 0.4, "0 to 0.3 eV": 0.38, "0 to 1.5 eV": 0.43}, "shares_at_the_fermi_level_percent": {"Sc 3d": 80, "Al 3p": 11, "N 2p": 1, "the rest": 8}, "states_at_the_fermi_level_per_eV_per_atom_of_its_element": {"Sc 3d": 0.53, "Al 3p": 0.15, "N 2p": 0.018}}, "ground_state": {"method": "r²SCAN", "program": "our DFT code", "energy_above_hull_meV_per_atom": 116, "magnetic_order": "none"}, "notes_on_the_results": {"notes": ["Within 1.5 eV of the Fermi level the density of states, per eV and atom and averaged over about 0.1 eV, is highest (0.76) at −0.55 eV. It stays above half of that from −1.28 to −0.08 eV. Within 1.5 eV of the Fermi level it is lowest (0.23) at −1.45 eV."]}, "run_times": {"this_property": ["Our DFT code, r²SCAN single point with density of states (24 atoms, 8×8×8 k-mesh, 14×14×14 k-mesh for the density of states): 4.2 min on 16 vCPUs (AMD EPYC)."]}}